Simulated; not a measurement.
{"formula": "Y5GeBi4", "space_group": "I4/m", "property": "electric field gradients and quadrupole couplings", "method": {"name": "r²SCAN+rVV10", "program": "dft", "known_error": "In our tests on 74 crystals, 83 quadrupole couplings of various elements lay typically 10% from the measured ones, and within 25% four times in five, though small ones can be far off."}, "notes": ["The gradients are for atoms at rest. Vzz is the tensor's principal value of largest size. A coupling is the size of eQVzz/h, for the isotope's tabulated quadrupole moment Q (Stone, IAEA, INDC(NDS)-0833, 2021, and for Bi arXiv:2503.19488). A site's number counts its element's sites in the structure's order. The gradients are calculated with harder PAW data than usual, which can change the gradients at elements other than Bi by about a tenth.", "Spin–orbit coupling is left out, which can move the gradients at and beside Bi. In our tests it moved some heavy elements' by next to nothing, and Bi's in Bi₂Se₃ by over half."], "caution": "Some of these results are doubtful; see the notes after them.", "values": {"sites": {"Y1": {"Vzz_1e21_V_per_m2": -0.64, "asymmetry": 0.0}, "Y2": {"Vzz_1e21_V_per_m2": -1.3, "asymmetry": 0.46}, "Ge": {"Vzz_1e21_V_per_m2": 3.43, "asymmetry": 0.0, "isotope": "73Ge", "quadrupole_coupling_size_MHz": 16.3, "highest_NQR_line_MHz": 2.71}, "Bi": {"Vzz_1e21_V_per_m2": 5.23, "asymmetry": 0.07, "Vzz_axis": "at right angles to c (towards a neighbouring Y)", "isotope": "209Bi", "quadrupole_coupling_size_MHz": 53.4, "highest_NQR_line_MHz": 8.89}}}, "structure": {"cell": {"a": 9.81, "c": 6.216}, "sites": [["Y", "2a", 0, 0, 0], ["Y", "8h", 0.2167, 0.4027, 0], ["Ge", "2b", 0, 0, 0.5], ["Bi", "8h", 0.0936, 0.6966, 0]], "relaxed_in": "r²SCAN+rVV10", "starting_structure": "a calculated one from the Alexandria database"}, "ground_state": {"method": "r²SCAN+rVV10", "program": "dft", "energy_above_hull_meV_per_atom": 51, "magnetic_order": "none"}, "notes_on_the_results": {"notes": ["Among the atoms of Bi, Vzz lies along 2 different directions.", "By Löwdin's projections, Bi's p orbital along the axis of Vzz holds 1.30 electrons, and the two across it 1.31 each on average. These counts move charge from anions to cations, so they compare only between sites with like neighbours, and to about 0.03 electron. In our tests an imbalance of under 0.2 electron followed the gradient poorly.", "At Y1, Y2 and Ge, a coarser mesh of k-points may change the gradient by up to a quarter, or by 0.04 × 10²¹ V/m² where it is small."]}, "run_times": {"this_property": ["r²SCAN+rVV10 single point with electric field gradients, 2 runs (10 atoms, 800 eV cutoff): 31 s (640 k-points) and 62 s (1,296 k-points) on 16 vCPUs (AMD EPYC).", "r²SCAN+rVV10 single point (10 atoms, 320 k-points): 15 s on 16 vCPUs (AMD EPYC).", "Together these used 29 vCPU-minutes."]}}